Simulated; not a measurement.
{"formula": "Sr3PbH2", "space_group": "Cmcm", "property": "refractive index and optical absorption", "method": {"name": "r²SCAN+rVV10 by independent particles, moved to HSE06's gap, without excitons, local fields, phonons or spin–orbit coupling", "program": "dft", "known_error": "In our test on PbTe, whose gap spin–orbit coupling nearly closes, this method falsely made it a solar cell of 28% efficiency."}, "notes": ["If p, d or f levels of Pb form a band edge, spin–orbit coupling mixes them, which can brighten a weak or forbidden transition, though not one that parity forbids, and can shrink the spread between polarisations.", "The onsets share the error of HSE06's gap. In our tests on 56 compounds of Tl, Pb or Bi, HSE06 without spin–orbit coupling missed the measured gap by 0.5 eV on average, and was usually too wide.", "The remaining notes are on the crystal's structure and ground state.", "The ground state's two gaps alone don't show whether spin–orbit coupling has inverted the bands.", "Without spin–orbit coupling, the gap in r²SCAN+rVV10 of a compound of Pb, Bi or Po can be far wider than the real one, as it is in PbTe and Bi₂Te₃.", "With spin–orbit coupling a gap in r²SCAN+rVV10 is usually too narrow, unless the bands are inverted, so it needn't be nearer the real one than the gap without."], "caution": "Some of these results are doubtful; see the notes after them.", "values": {"refractive_index_at_long_wavelengths": 3.5, "electronic_permittivity": 12.2, "refractive_index_at_589_nm": 2.58, "refractive_index_at_589_nm_by_polarisation": {"along a": 2.01, "along b": 2.91, "along c": 2.95}, "birefringence_at_long_wavelengths": 0.317, "birefringence_at_589_nm": 0.934, "abbe_number": null, "onset_of_direct_absorption_at_1_per_μm_eV": 0.87, "onset_above_band_gap_eV": 0.38, "onset_of_direct_absorption_at_10_per_μm_eV": 1.34, "direct_absorption_at_589_nm_per_μm": 50, "efficiency_of_an_ideal_solar_cell_0.5_μm_thick_by_direct_absorption_percent": 11.0}, "structure": {"cell": {"a": 9.504, "b": 12.29, "c": 5.551}, "sites": [["Sr", "4c", 0, 0.1097, 0.25], ["Sr", "8g", 0.2018, 0.3866, 0.25], ["Pb", "4c", 0, 0.6961, 0.25], ["H", "8e", 0.1524, 0, 0]], "relaxed_in": "r²SCAN+rVV10", "starting_structure": "a calculated one, made by putting other elements into a structure from the Materials Project or the Crystallography Open Database and relaxing it with the learned potential PET-OMat"}, "ground_state": {"method": "r²SCAN+rVV10", "program": "dft", "energy_above_hull_meV_per_atom": 0, "magnetic_order": "none"}, "notes_on_the_results": {"notes": ["Spin–orbit coupling takes much of HSE06's gap, so this spectrum, which lacks it, may be far from the real one.", "Every transition is moved up by 0.11 eV, which makes the least direct gap 0.50 eV, as in HSE06. That is also its band gap.", "The transition across r²SCAN+rVV10's least direct gap, at Γ, is forbidden or nearly so: its Kane energy 2|p|²/m is under 0.01 eV. The first transition at that point whose mean Kane energy is 1 eV or more lies 0.35 eV higher.", "Direct absorption that is under 1 per μm, but can still matter in a thick piece, begins at the least direct gap of 0.50 eV.", "Some polarisation reaches 1 per μm at 0.84 eV, and at 1.23 eV all of them do, a spread of 0.39 eV. By axis, it is first reached at 1.20 eV along a, 1.23 eV along b and 0.84 eV along c.", "Up to 7 eV, the mean ε₂, smoothed by 0.1 eV, has peaks of 20 at 1.8 eV and 15 at 2.6 eV.", "Light of 589 nm lies above the direct gap, so the index there is the real part of a complex one, which we haven't tested and which can change fast with the wavelength. The mean index doesn't rise from 656 nm to 486, where it is 4.04 and 3.17, so it has no Abbe number.", "Sunlight (AM1.5G) offers 66.7 mA/cm² above the band gap of 0.50 eV, of which a film 500 nm thick on a mirror, with no reflection at its front, absorbs 51.1. With only the radiative loss of a perfect absorber with that gap, a film's efficiency would be 11.0%.", "Spin–orbit coupling, which is left out, narrows the least direct gap by 0.23 eV, and may move the onsets by as much. A solar cell's efficiency could be far from this one.", "Spin–orbit coupling may invert these bands, which would make this spectrum's edge false."]}, "run_times": {"this_property": ["HSE06 single point with band energies (12 atoms, 54 k-points, bands at 4 k-points): 16 s on 16 vCPUs (AMD EPYC).", "r²SCAN+rVV10 single point with independent-particle optics (12 atoms, 120 k-points, 60-point k-mesh for the optics, 135 bands, k·p interpolation between the k-points): 39 s on 4 vCPUs (AMD EPYC).", "r²SCAN+rVV10 single point with independent-particle optics (12 atoms, 120 k-points, 1 k-point for the optics, 46 empty bands): 23 s on 4 vCPUs (AMD EPYC).", "Together these used 8.4 vCPU-minutes."]}}